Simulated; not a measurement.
{"formula": "Nd4MgIr", "space_group": "F-43m", "property": "relaxed structure and formation energy", "method": {"name": "r²SCAN", "program": "our DFT code", "known_error": "On compounds of trivalent lanthanides with 4f in the core in our tests, it missed measured volumes by 1.5% and five formation enthalpies by 0.1 eV per atom on average. Its competing phases and elements may have used any of our builds. Put on one zero, their energies agreed within 0.13 meV per atom in nine of ten, but about one magnetic run in fifty ended in another state."}, "notes": ["A learned potential took the relaxation's first steps, and DFT finished it. No distortion of lower symmetry was looked for, except any that an order of spins or orbitals brings, so the crystal may be unstable against one.", "The values with spin–orbit coupling rest on a further run, with no atom moved. All the others leave it out. The coupling's change in the states at the Fermi level is from a coarse mesh of k-points, which in our tests left it up to 0.06 per eV per atom off.", "The hull is built from a list of measured and predicted phases of these elements, in the same method. Most of those were relaxed by a learned potential and then loosely by DFT, which in a few left the potential's cell as it was.", "The states at the Fermi level are averaged over about 0.1 eV.", "A label such as Nd1 counts that element's sites, in the structure's order.", "The formation energy is relative to double hcp Nd, hcp Mg and fcc Ir.", "Our list of phases has no other structure of this formula, so none was compared.", "Nd is calculated as trivalent, with its 4f electrons held in the core, so their moment and levels are left out. Its PAW file is pslibrary's, regenerated with an added f projector that was set by agreement with VASP.", "Holding 4f in the core leaves false steps in formation energy from one lanthanide to the next. The energy above the hull mostly cancels these steps. A frozen 4f shell overstates the lanthanides' contraction.", "Its values with spin–orbit coupling are our DFT code's without it, plus the changes that VASP finds in r²SCAN, since our DFT code can't add it with our PAW files that hold 4f electrons in the core."], "structure": {"cell": {"a": 14.161}, "sites": [["Nd", "16e", 0.0958, 0.0958, 0.0958], ["Nd", "24f", 0.3113, 0, 0], ["Nd", "24g", 0.5615, 0.25, 0.25], ["Mg", "16e", 0.3284, 0.3284, 0.3284], ["Ir", "16e", 0.8913, 0.8913, 0.8913]], "relaxed_in": "r²SCAN", "before_relaxation": {"source": "a calculated one from the Materials Project", "space_group": "F-43m", "cell": {"a": 14.16}, "sites": [["Nd", "16e", 0.0958, 0.0958, 0.0958], ["Nd", "24f", 0.3112, 0, 0], ["Nd", "24g", 0.5615, 0.25, 0.25], ["Mg", "16e", 0.3286, 0.3286, 0.3286], ["Ir", "16e", 0.8914, 0.8914, 0.8914]]}}, "values": {"formation_energy_eV_per_atom": -0.407, "energy_above_hull_meV_per_atom": 0, "band_gap_eV": 0.0, "states_at_fermi_level_per_eV_per_atom": 0.73, "unenhanced_sommerfeld_coefficient_mJ_per_K2_per_mol_of_atoms": 1.72, "density_g_per_cm3": 7.42, "volume_Å3_per_atom": 29.58, "magnetic_order_without_4f_moments": "none", "formation_energy_with_spin_orbit_eV_per_atom": -0.411, "band_gap_with_spin_orbit_eV": 0.0, "states_at_fermi_level_with_spin_orbit_per_eV_per_atom": 0.73, "dimensions_of_bonding": 3, "is_polar": false, "nearest_neighbours_Å": {"Nd–Ir": 2.91, "Mg–Mg": 3.14, "Nd–Mg": 3.44}, "neighbours": {"Nd1": "3 Ir at 2.91 Å, 9 Nd (3 at 3.60, 3 at 3.81 and 3 at 3.84 Å) and 3 Mg at 3.63 Å", "Nd2": "2 Mg at 3.44 Å, 2 Ir at 3.60 Å and 10 Nd (2 at 3.60, 4 at 3.75 and 4 at 3.78 Å)", "Nd3": "2 Ir at 2.91 Å (153° apart), 2 Mg at 3.66 Å and 10 Nd (4 at 3.75, 4 at 3.78 and 2 at 3.81 Å)", "Mg": "3 Mg at 3.14 Å and 9 Nd (3 at 3.44, 3 at 3.63 and 3 at 3.66 Å) [icosahedron]", "Ir": "9 Nd (6 at 2.91 and 3 at 3.60 Å)"}, "lowest_mixture_of_other_formulas": [{"formula": "Nd23Mg4Ir7", "space_group": "P6_3mc", "share_of_atoms": 0.809, "formation_energy_eV_per_atom": -0.461, "structure_is_from": "the Materials Project"}, {"formula": "NdMg", "space_group": "Pm-3m", "share_of_atoms": 0.143, "formation_energy_eV_per_atom": -0.127, "structure_is_from": "the Materials Project"}, {"formula": "Nd", "share_of_atoms": 0.048}], "energy_above_that_mixture_meV_per_atom": -15}, "notes_on_the_results": {"notes": ["The relaxed crystal is itself among the listed phases, one from the Materials Project, and the Materials Project or the COD lists a sample in its space group.", "No lower state came from starting with parallel or opposed spins."]}, "run_times": {"relaxation_and_ground_state": ["The learned potential PET-OMat, first guess at the structure, which DFT may not use (24 atoms): 12 s on 4 vCPUs (AMD EPYC).", "Our DFT code, r²SCAN single point, 3 runs (24 atoms): from 27 s (4×4×4 k-mesh, light settings) to 53 s (16 k-points, spin-polarised) on 4 vCPUs (AMD EPYC), summing to 2.2 min.", "Our DFT code, r²SCAN single point, 8 runs (spin-polarised, light settings): from 18 s (24 atoms, 4×4×4 k-mesh) to 2.7 min (48 atoms, 32 k-points) on 16 vCPUs (AMD EPYC), summing to 9.6 min.", "Our DFT code, r²SCAN relaxation (24 atoms, 4×4×4 k-mesh, 5 steps): 24 s on 16 vCPUs (AMD EPYC).", "Our DFT code, r²SCAN single point with band energies (24 atoms, 4×4×4 k-mesh, bands at 32 k-points): 28 s on 16 vCPUs (AMD EPYC)."]}}